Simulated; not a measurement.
{"material": "amorphous SiO₂/largely crystalline HfO₂ with an oxide layer of 75% Te and 25% Dy", "family": "dipole layers between amorphous silica and largely crystalline hafnia", "design": {"dopant": "Te", "codopant": "Dy", "share": 25}, "added_cations_1e14_per_cm2": {"Dy": 1.81, "Te": 5.44}, "method": "Learned potentials made this structure. NEP89 quenched the two films, and PET-MAD relaxed them, and then, with every mass set to 25 u, melted the middle of the stack at 5000 K, held it at 3200 K for 4.5 ps, cooled it to 1400 K in 9 ps and then to 100 K, and relaxed it. r²SCAN in our DFT code at 500 eV (PAW, Γ point, dipole correction) then relaxed it for up to 12 steps, towards 0.12 eV/Å. Atoms tagged 0 stayed where the potentials put them, and those tagged 2 moved as one body. The undoped stacks' and crystalline oxides' values were calculated beforehand in our DFT code, with the same PAW files. A threshold shift is the vacuum step of a blank, which is the same stack with a layer of HfO₂, less this stack's. The learned potential is poor for open 4f shells, so it melted Y in place of Dy, and only the DFT relaxation tells the two apart. There Dy is trivalent, with its 4f electrons held in the core, so their levels are left out of the gap.", "check_against_measurements": "This method missed its check: for six elements, differences between mean shifts were 0.32 V off, where 0.25 was allowed and predicting no change gives 0.44. That supports a large change's direction, and not its size. The other quantities are unchecked. Measured with Dy alone, in other stacks: about −0.25 V from a 1 nm cap, of which an unknown share reached the interface (Van Elshocht et al., Journal of Vacuum Science and Technology B 27, 209, 2009). No measured shift was compared for Te.", "limits": "There is no silicon channel, gate metal or fixed charge, and the layer was put at the interface by hand. The potentials have no explicit long-range electrostatics. PET-MAD's energies favour large dipoles more than r²SCAN's do, so it probably exaggerates differences between layers. The slab's free faces can set its gap. The melt's height is fixed by an assumed volume for each oxide, which the added thickness mostly repeats.", "note": "This is one small glass. Its step scatters from glass to glass by 0.6 to 1.2 V, depending on the layer, so only the mean of many is a prediction. A state's shares are as our DFT code divides it among the atoms, and another division would give other shares.", "caution": "Some of these results are doubtful; see the notes after them.", "zero_of_the_shifts": "The blank only adds HfO₂ to HfO₂, which should shift nothing, yet its vacuum step lies 0.26 ± 0.05 V from that of the stack with no layer, for an unknown cause. So the zero of these shifts is unsure by about that much, and those from the blank were mostly more negative than the measured ones.", "threshold_shift_of_all_cells_V": {"mean": -0.775, "standard_error": 0.076, "cells": 127, "mean_from_the_stack_with_no_layer": -0.503}, "r2SCAN": {"vacuum_step_hafnia_less_silica_eV": -0.718, "slab_gap_eV": 3.053, "highest_filled_state_shares": {"O": 0.94, "Si": 0.0, "Hf": 0.03, "Dy": 0.0, "Te": 0.02}, "lowest_empty_state_shares": {"O": 0.43, "Si": 0.01, "Hf": 0.02, "Dy": 0.01, "Te": 0.53}, "threshold_shift_V": -0.233, "largest_force_left_eV_per_angstrom": 0.087, "dopants": {"Dy": {"effective_coordination_number": 6.03, "oxygen_bond_angstrom": 2.281, "share_of_its_oxygens_on_Si": 0.38, "share_of_its_oxygens_on_Hf": 0.46}, "Te": {"effective_coordination_number": 2.99, "oxygen_bond_angstrom": 1.883, "share_of_its_oxygens_on_Si": 0.22, "share_of_its_oxygens_on_Hf": 0.56}}, "Si_O_Si_bridges": 44, "oxygens_on_one_Si": 8, "O_O_bonds": 0}, "structure_from_the_learned_potentials": {"cell_angstrom": [10.5, 10.5, 30.0], "elements": "O O O O Si O O Si O O O Si O O Si O O Si O O O O O O O O O O Si O Si O Si O O Si O Si O O O O Si O Si O O Si O O Si Si Si O O Si O O O O O Si Si O Si Si O Si Si Si O O O O O O O O O O Hf Hf Hf Hf Hf O Hf O O Hf Hf O O O O O O O O Hf O O O Hf Hf O Hf O O Hf Hf O Hf O O Hf O O O O O O Hf O O Hf Hf Hf O O Hf Hf Hf O Hf O O O O O O O O O O O O Dy Dy O Te Te O O O O Te O O O O Te O O Te Te O", "tags": "01000010101100001000110010110110011101110110101010101000111111100011011021212121222121112212122222112212122111122221211112211211211122221111122111111111111111111111111", "positions_angstrom": [[1.927, 1.31, 7.728], [7.511, 7.634, 9.877], [3.949, 4.829, 5.957], [0.362, 1.265, 5.607], [1.901, 1.433, 6.095], [4.692, 8.739, 5.472], [6.334, 6.842, 12.165], [2.369, 4.428, 6.086], [9.052, 1.223, 11.506], [0.579, 6.617, 7.53], [0.7, 6.332, 12.222], [5.439, 5.587, 11.618], [9.398, 4.539, 7.308], [5.057, 4.369, 8.157], [8.849, 8.543, 6.152], [2.846, 0.21, 5.58], [1.058, 10.411, 9.757], [0.757, 1.27, 8.844], [10.086, 7.746, 5.431], [2.122, 8.178, 5.951], [10.184, 2.685, 14.782], [8.783, 6.306, 11.613], [7.41, 8.107, 5.519], [7.438, 3.297, 8.533], [5.38, 2.56, 10.061], [5.612, 6.641, 6.766], [4.782, 7.99, 9.654], [2.192, 7.969, 10.105], [5.364, 5.053, 6.726], [0.845, 1.862, 12.52], [1.113, 2.138, 14.144], [6.166, 9.104, 7.591], [8.04, 3.655, 7.056], [4.485, 6.297, 16.517], [0.042, 5.289, 9.679], [8.629, 8.595, 9.222], [9.86, 1.13, 8.04], [0.585, 7.758, 13.149], [3.774, 1.12, 11.53], [0.496, 2.408, 9.963], [2.357, 2.89, 5.533], [7.986, 9.045, 11.993], [7.669, 7.476, 11.486], [6.804, 4.389, 6.245], [10.25, 2.348, 11.421], [1.598, 4.3, 7.542], [3.791, 8.712, 12.077], [5.981, 8.136, 6.283], [6.504, 0.688, 11.566], [1.528, 5.65, 5.332], [5.126, 1.104, 10.722], [9.491, 1.085, 6.452], [6.059, 3.764, 9.289], [8.904, 10.156, 6.001], [3.611, 9.394, 7.778], [0.962, 7.053, 6.013], [4.924, 4.466, 12.716], [0.757, 9.025, 12.029], [8.206, 10.114, 9.641], [10.059, 8.238, 9.909], [6.294, 4.916, 10.422], [7.938, 0.038, 11.198], [3.665, 7.784, 10.814], [8.875, 8.168, 7.726], [4.966, 9.235, 8.669], [0.256, 5.11, 8.046], [3.966, 6.192, 11.171], [10.114, 5.47, 11.257], [3.306, 9.262, 6.179], [0.921, 8.924, 10.377], [5.165, 0.089, 9.47], [8.444, 2.309, 6.232], [2.616, 6.564, 24.606], [10.08, 2.46, 20.524], [2.612, 1.315, 24.609], [4.291, 0.423, 14.22], [6.114, 9.004, 24.665], [3.126, 5.884, 14.206], [4.361, 1.354, 22.655], [1.574, 0.724, 14.664], [9.615, 5.193, 23.135], [4.364, 2.607, 24.239], [0.865, 7.856, 24.236], [7.987, 2.214, 20.618], [7.863, 7.857, 24.236], [1.303, 0.5, 18.433], [0.988, 4.094, 20.559], [9.948, 7.811, 16.689], [7.863, 1.357, 22.654], [0.864, 2.606, 24.237], [0.958, 0.915, 20.367], [2.615, 9.005, 24.668], [7.387, 7.084, 15.632], [0.866, 4.078, 22.848], [0.86, 1.356, 22.653], [2.615, 3.756, 24.666], [9.613, 6.561, 24.607], [7.862, 6.606, 22.652], [1.072, 4.682, 18.712], [0.597, 7.982, 20.888], [6.112, 6.563, 24.607], [9.614, 3.752, 24.66], [4.302, 3.24, 15.918], [2.617, 10.443, 23.14], [6.805, 9.539, 19.478], [6.114, 1.314, 24.609], [6.114, 5.193, 23.136], [6.184, 0.947, 16.111], [2.272, 2.544, 20.469], [4.124, 6.787, 20.446], [5.891, 4.129, 19.243], [7.864, 9.33, 22.849], [6.114, 10.443, 23.139], [9.615, 9.001, 24.66], [6.115, 3.755, 24.663], [4.241, 1.478, 20.383], [4.362, 6.604, 22.65], [9.669, 4.72, 16.657], [10.165, 7.097, 19.397], [5.957, 2.671, 20.708], [6.066, 5.582, 20.959], [4.364, 4.077, 22.849], [4.364, 7.855, 24.237], [5.798, 0.016, 20.973], [2.653, 0.119, 21.085], [7.865, 2.607, 24.237], [3.044, 7.44, 15.689], [6.037, 7.273, 17.375], [4.364, 9.328, 22.85], [2.546, 5.304, 21.093], [0.13, 6.184, 17.666], [7.992, 6.168, 20.341], [9.616, 10.443, 23.137], [0.868, 9.329, 22.85], [2.615, 5.192, 23.136], [7.864, 4.079, 22.848], [5.246, 8.012, 19.219], [9.748, 5.284, 21.11], [7.899, 0.767, 19.373], [1.846, 6.24, 16.735], [7.832, 8.138, 20.33], [9.615, 1.311, 24.609], [0.863, 6.604, 22.652], [7.114, 8.993, 17.499], [2.415, 7.892, 20.358], [7.102, 6.023, 18.491], [4.304, 5.48, 19.0], [2.649, 10.371, 12.879], [3.125, 4.388, 17.438], [4.302, 2.906, 18.822], [6.088, 2.91, 15.738], [2.934, 4.633, 12.906], [2.519, 8.918, 17.023], [9.904, 3.915, 11.765], [7.916, 4.0, 19.764], [4.874, 8.714, 15.771], [8.66, 8.43, 15.538], [10.223, 9.86, 20.869], [1.504, 2.933, 16.741], [4.125, 0.165, 18.762], [9.651, 7.741, 13.912], [2.853, 0.246, 17.346], [2.285, 3.3, 14.13], [6.704, 3.454, 17.395], [5.779, 10.052, 14.804], [10.161, 2.905, 16.718], [1.788, 8.134, 14.145]]}, "structure_after_r2SCAN": {"cell_angstrom": [10.5, 10.5, 30.0], "elements": "O O O O Si O O Si O O O Si O O Si O O Si O O O O O O O O O O Si O Si O Si O O Si O Si O O O O Si O Si O O Si O O Si Si Si O O Si O O O O O Si Si O Si Si O Si Si Si O O O O O O O O O O Hf Hf Hf Hf Hf O Hf O O Hf Hf O O O O O O O O Hf O O O Hf Hf O Hf O O Hf Hf O Hf O O Hf O O O O O O Hf O O Hf Hf Hf O O Hf Hf Hf O Hf O O O O O O O O O O O O Dy Dy O Te Te O O O O Te O O O O Te O O Te Te O", "tags": "01000010101100001000110010110110011101110110101010101000111111100011011021212121222121112212122222112212122111122221211112211211211122221111122111111111111111111111111", "positions_angstrom": [[1.927, 1.31, 7.728], [7.607, 7.588, 9.909], [3.949, 4.829, 5.957], [0.362, 1.265, 5.607], [1.901, 1.433, 6.095], [4.692, 8.739, 5.472], [6.448, 6.777, 12.186], [2.369, 4.428, 6.086], [9.151, 1.18, 11.55], [0.579, 6.617, 7.53], [0.886, 6.241, 12.158], [5.561, 5.541, 11.589], [9.398, 4.539, 7.308], [5.057, 4.369, 8.157], [8.849, 8.543, 6.152], [2.846, 0.21, 5.58], [1.096, 10.39, 9.735], [0.757, 1.27, 8.844], [10.086, 7.746, 5.431], [2.122, 8.178, 5.951], [10.44, 2.527, 14.906], [8.91, 6.275, 11.644], [7.41, 8.107, 5.519], [7.438, 3.297, 8.533], [5.414, 2.534, 10.05], [5.612, 6.641, 6.766], [4.841, 7.904, 9.542], [2.285, 7.932, 10.062], [5.364, 5.053, 6.726], [0.96, 1.838, 12.542], [1.326, 2.04, 14.156], [6.166, 9.104, 7.591], [8.04, 3.655, 7.056], [4.906, 5.95, 16.252], [0.074, 5.245, 9.673], [8.704, 8.563, 9.243], [9.86, 1.13, 8.04], [0.82, 7.649, 13.134], [3.903, 1.149, 11.66], [0.544, 2.383, 9.984], [2.357, 2.89, 5.533], [8.089, 9.01, 12.006], [7.787, 7.429, 11.515], [6.804, 4.389, 6.245], [10.345, 2.312, 11.468], [1.598, 4.3, 7.542], [4.007, 8.643, 11.97], [5.981, 8.136, 6.283], [6.604, 0.671, 11.56], [1.528, 5.65, 5.332], [5.2, 1.094, 10.766], [9.491, 1.085, 6.452], [6.07, 3.753, 9.277], [8.904, 10.156, 6.001], [3.611, 9.394, 7.778], [0.962, 7.053, 6.013], [5.092, 4.322, 12.597], [0.924, 8.947, 12.014], [8.279, 10.082, 9.657], [10.149, 8.211, 9.888], [6.4, 4.912, 10.366], [8.04, 0.004, 11.215], [3.768, 7.698, 10.739], [8.875, 8.168, 7.726], [4.966, 9.235, 8.669], [0.256, 5.11, 8.046], [4.082, 6.114, 11.12], [10.226, 5.424, 11.274], [3.306, 9.262, 6.179], [1.016, 8.891, 10.359], [5.148, 0.042, 9.54], [8.444, 2.309, 6.232], [3.308, 6.187, 24.432], [10.742, 2.113, 20.323], [3.304, 0.938, 24.435], [4.496, 0.01, 14.231], [6.806, 8.627, 24.49], [3.361, 5.766, 13.936], [5.053, 0.977, 22.48], [1.837, 0.63, 14.628], [10.307, 4.816, 22.96], [5.056, 2.231, 24.065], [1.557, 7.479, 24.062], [8.634, 1.822, 20.425], [8.555, 7.48, 24.062], [1.869, 0.144, 18.291], [1.656, 3.755, 20.391], [10.312, 7.518, 16.672], [8.555, 0.98, 22.48], [1.556, 2.229, 24.063], [1.607, 0.568, 20.228], [3.307, 8.628, 24.494], [7.783, 6.731, 15.579], [1.558, 3.701, 22.674], [1.552, 0.979, 22.478], [3.307, 3.379, 24.492], [10.305, 6.184, 24.432], [8.553, 6.23, 22.478], [1.762, 4.52, 18.619], [1.275, 7.664, 20.773], [6.804, 6.186, 24.432], [10.306, 3.375, 24.486], [4.744, 2.877, 15.751], [3.309, 10.066, 22.966], [7.424, 9.162, 19.341], [6.806, 0.938, 24.435], [6.806, 4.816, 22.961], [6.62, 0.607, 15.817], [2.921, 2.18, 20.3], [4.778, 6.398, 20.294], [6.55, 3.774, 19.026], [8.556, 8.953, 22.674], [6.806, 10.066, 22.965], [10.307, 8.624, 24.486], [6.807, 3.378, 24.489], [4.872, 1.152, 20.196], [5.054, 6.228, 22.475], [10.126, 4.457, 16.799], [10.746, 6.792, 19.349], [6.62, 2.292, 20.487], [6.715, 5.188, 20.78], [5.056, 3.701, 22.675], [5.056, 7.478, 24.062], [6.467, -0.337, 20.802], [3.316, -0.248, 20.911], [8.557, 2.231, 24.063], [3.485, 7.177, 15.484], [6.449, 6.808, 17.282], [5.056, 8.951, 22.676], [3.287, 4.91, 20.912], [0.682, 5.956, 17.57], [8.65, 5.796, 20.171], [10.308, 10.066, 22.963], [1.56, 8.952, 22.676], [3.307, 4.816, 22.962], [8.556, 3.702, 22.673], [5.825, 7.713, 19.091], [10.407, 4.869, 20.935], [8.55, 0.381, 19.168], [2.321, 5.967, 16.516], [8.414, 7.754, 20.186], [10.306, 0.934, 24.435], [1.555, 6.227, 22.478], [7.675, 8.547, 17.365], [3.066, 7.501, 20.199], [7.688, 5.656, 18.341], [5.046, 5.248, 18.696], [2.819, 10.218, 12.885], [3.664, 4.133, 17.262], [4.885, 2.648, 18.679], [6.514, 2.566, 15.485], [3.12, 4.413, 12.769], [3.041, 8.62, 16.89], [9.993, 3.876, 11.796], [8.574, 3.594, 19.521], [5.377, 8.383, 15.64], [8.928, 8.196, 15.658], [10.856, 9.537, 20.753], [1.91, 2.679, 16.754], [4.705, -0.117, 18.554], [9.935, 7.62, 13.927], [3.389, -0.058, 17.184], [2.473, 3.241, 14.134], [7.227, 3.082, 17.107], [6.092, 9.714, 14.549], [10.577, 2.645, 16.838], [2.101, 8.011, 14.049]]}, "notes_on_the_results": {"known_limit": "Where our DFT code holds a lanthanide's 4f shell in the core, it uses pslibrary's PAW files with an added f projector. That projector was set by agreement with VASP, so a repeat in VASP isn't wholly independent. "}, "run_times": ["melt and quench of 2 cells with the learned potential PET-MAD, 64 runs (167 atoms): 2,079 to 9,464 s each on 4 vCPUs (AMD EPYC, Intel Xeon).", "r²SCAN relaxation in our DFT code, 127 runs (167 atoms): 166 to 764 s each on 16 vCPUs (AMD EPYC, Intel Xeon).", "HSE06 single point in our DFT code, 4 runs (167 atoms): 463 to 773 s each on 16 vCPUs (AMD EPYC)."]}